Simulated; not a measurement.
{"material": "amorphous SiO₂/largely crystalline HfO₂ with an oxide layer of 75% Mo and 25% P", "family": "dipole layers between amorphous silica and largely crystalline hafnia", "design": {"dopant": "Mo", "codopant": "P", "share": 25}, "added_cations_1e14_per_cm2": {"Mo": 5.44, "P": 1.81}, "method": "Learned potentials made this structure. NEP89 quenched the two films, and PET-MAD relaxed them, and then, with every mass set to 25 u, melted the middle of the stack at 5000 K, held it at 3200 K for 4.5 ps, cooled it to 1400 K in 9 ps and then to 100 K, and relaxed it. r²SCAN at 500 eV (PAW, Γ point, dipole correction) then relaxed it for up to 12 steps, towards 0.12 eV/Å. Atoms tagged 0 stayed where the potentials put them, and those tagged 2 moved as one body. The undoped stacks' and crystalline oxides' values were calculated beforehand in the DFT code, with the same PAW files. A threshold shift is the vacuum step of a blank, which is the same stack with a layer of HfO₂, less this stack's. In trials with P alone, no chain of bonds joined the silica to the hafnia in 3 of 16 cells. The shift of such a cell is that of two separate faces with the oxide between them, and not of a bonded gate stack.", "check_against_measurements": "This method missed its check: for six elements, differences between mean shifts were 0.32 V off, where 0.25 was allowed and predicting no change gives 0.44. That supports a large change's direction, and not its size. The other quantities are unchecked. No measured shift was compared for Mo. No measured shift was compared for P.", "limits": "There is no silicon channel, gate metal or fixed charge, and the layer was put at the interface by hand. The potentials have no explicit long-range electrostatics. PET-MAD's energies favour large dipoles more than r²SCAN's do, so it probably exaggerates differences between layers. The slab's free faces can set its gap. The melt's height is fixed by an assumed volume for each oxide, which the added thickness mostly repeats.", "note": "This is one small glass. Its step scatters from glass to glass by 0.6 to 1.2 V, depending on the layer, so only the mean of many is a prediction. A state's shares are as the DFT code divides it among the atoms, and another division would give other shares.", "zero_of_the_shifts": "The blank only adds HfO₂ to HfO₂, which should shift nothing, yet its vacuum step lies 0.26 ± 0.05 V from that of the stack with no layer, for an unknown cause. So the zero of these shifts is unsure by about that much, and those from the blank were mostly more negative than the measured ones. This layer's mean shift is negative from the blank and positive from the stack with no layer, so the calculation doesn't show which way it moves a threshold.", "r2SCAN": {"vacuum_step_hafnia_less_silica_eV": -1.345, "slab_gap_eV": 2.57, "highest_filled_state_shares": {"O": 0.96, "Si": 0.0, "Hf": 0.04, "P": 0.0, "Mo": 0.0}, "lowest_empty_state_shares": {"O": 0.37, "Si": 0.02, "Hf": 0.0, "P": 0.0, "Mo": 0.61}, "threshold_shift_V": -0.051, "largest_force_left_eV_per_angstrom": 0.109, "dopants": {"Mo": {"effective_coordination_number": 3.83, "oxygen_bond_angstrom": 1.774, "share_of_its_oxygens_on_Si": 0.17, "share_of_its_oxygens_on_Hf": 0.5}, "P": {"effective_coordination_number": 3.98, "oxygen_bond_angstrom": 1.539, "share_of_its_oxygens_on_Si": 0.0, "share_of_its_oxygens_on_Hf": 0.88}}, "Si_O_Si_bridges": 46, "oxygens_on_one_Si": 4, "O_O_bonds": 0}, "structure_from_the_learned_potentials": {"cell_angstrom": [10.5, 10.5, 31.0], "elements": "O O Si O Si O O O O O Si Si O O O O O O O Si O O Si O O O O O Si O O O O Si O Si O Si O O Si O O O Si O O O Si O Si Si Si Si Si O O O O O O O O O Si Si Si Si O Si O Si O O O Hf O O O O O O O Hf Hf O O O O O Hf Hf O O O O O O Hf Hf O O Hf O Hf O O Hf Hf O Hf Hf O O Hf O Hf O O Hf O O O O O O Hf O Hf O O Hf O O O Hf O Hf Hf O O Hf Hf O O P O O O O O O Mo O Mo Mo O O O Mo O Mo O O O O O Mo O P O O O O O", "tags": "1110110010000111110001001100101010111010100110110100000000110000011111112122121211122221112122111121111112211221122212222121222211221112112221121111111111111111111111111111111", "positions_angstrom": [[1.928, 3.664, 12.154], [10.227, 4.708, 9.663], [2.302, 0.437, 9.571], [2.556, 7.418, 8.84], [2.388, 2.177, 11.847], [2.482, 10.28, 17.706], [2.048, 0.667, 8.013], [3.734, 3.728, 6.079], [1.597, 9.546, 9.975], [0.396, 8.59, 7.795], [4.088, 7.032, 8.49], [5.14, 9.681, 6.961], [4.251, 5.845, 7.402], [1.454, 1.99, 15.793], [5.136, 10.453, 12.12], [7.97, 3.813, 12.614], [0.06, 7.389, 9.946], [0.793, 5.866, 11.81], [7.866, 5.01, 7.69], [4.957, 4.532, 6.764], [5.914, 10.472, 8.162], [8.228, 0.022, 9.37], [1.022, 4.642, 8.653], [4.654, 8.32, 7.7], [6.24, 1.557, 10.362], [6.482, 8.952, 10.401], [7.579, 8.41, 7.991], [7.849, 2.363, 8.43], [8.467, 2.275, 12.611], [9.134, 9.117, 5.919], [9.919, 1.977, 13.291], [1.551, 3.405, 7.741], [7.176, 4.21, 10.072], [1.189, 8.236, 9.143], [7.143, 9.182, 13.082], [10.137, 6.018, 10.681], [4.989, 7.86, 12.207], [7.139, 3.821, 8.51], [3.477, 5.771, 11.897], [9.204, 5.132, 5.547], [2.132, 5.062, 11.394], [6.347, 9.361, 5.885], [3.873, 10.435, 6.287], [2.226, 4.896, 9.749], [5.98, 9.096, 11.952], [7.524, 7.031, 5.804], [6.126, 5.579, 11.969], [1.713, 1.659, 10.447], [2.306, 0.413, 6.429], [3.891, 0.355, 9.861], [7.704, 5.474, 6.142], [7.001, 9.549, 8.985], [0.225, 5.644, 5.935], [2.143, 3.384, 6.199], [7.676, 8.526, 6.366], [5.615, 3.677, 7.981], [6.231, 4.824, 5.735], [2.024, 1.841, 5.696], [4.885, 6.625, 9.832], [8.707, 1.912, 11.047], [0.423, 7.21, 5.479], [0.58, 5.734, 7.529], [1.295, 9.807, 5.764], [1.266, 4.502, 5.37], [0.193, 8.676, 6.204], [4.867, 6.442, 11.454], [7.495, 4.894, 11.493], [7.776, 1.5, 9.809], [8.655, 6.022, 11.307], [7.627, 10.335, 14.127], [4.001, 2.236, 11.655], [4.85, 1.048, 10.978], [9.19, 6.916, 23.795], [5.542, 1.354, 19.904], [7.441, 9.668, 25.568], [5.693, 8.379, 25.189], [6.528, 9.502, 19.178], [2.195, 4.396, 23.605], [4.003, 2.89, 22.022], [3.944, 1.986, 25.627], [9.605, 3.376, 17.152], [7.498, 1.194, 17.913], [8.758, 2.53, 19.949], [9.197, 3.137, 25.193], [0.442, 0.552, 24.094], [5.698, 4.387, 23.608], [0.446, 1.986, 25.622], [10.472, 2.845, 21.769], [3.521, 4.12, 16.18], [1.771, 8.16, 20.708], [9.191, 8.38, 25.187], [9.17, 4.338, 21.295], [3.938, 9.67, 25.563], [7.442, 7.228, 25.615], [8.477, 7.393, 19.893], [3.914, 5.849, 21.953], [10.095, 4.94, 19.619], [6.871, 8.413, 21.619], [7.442, 5.797, 24.089], [6.897, 3.032, 19.06], [4.078, 0.095, 22.056], [2.903, 6.422, 19.209], [5.873, 10.182, 21.13], [0.541, 0.325, 22.021], [2.111, 6.17, 21.11], [3.94, 7.23, 25.615], [3.942, 4.425, 25.561], [2.283, 9.922, 21.496], [9.32, 1.13, 21.226], [0.438, 9.671, 25.559], [3.941, 5.799, 24.089], [5.192, 4.29, 21.448], [7.093, 3.745, 21.124], [7.446, 1.984, 25.63], [3.943, 0.552, 24.101], [0.444, 4.426, 25.556], [3.278, 4.5, 18.333], [5.696, 9.638, 23.61], [2.193, 6.918, 23.791], [5.697, 3.134, 25.195], [2.195, 1.666, 23.807], [0.374, 5.638, 21.96], [5.692, 6.912, 23.798], [7.67, 4.79, 18.556], [2.19, 9.642, 23.605], [9.195, 4.391, 23.605], [2.195, 3.138, 25.191], [5.696, 1.663, 23.814], [2.679, 8.319, 18.623], [9.22, 10.183, 14.398], [9.193, 1.666, 23.809], [7.444, 0.549, 24.102], [3.766, 9.516, 19.835], [6.204, 6.601, 19.995], [3.635, 7.76, 16.826], [2.191, 8.382, 25.184], [2.285, 1.24, 20.444], [3.744, 1.02, 18.977], [0.442, 5.801, 24.083], [7.447, 4.424, 25.563], [9.186, 9.641, 23.608], [2.069, 2.832, 21.686], [7.475, 6.72, 18.232], [0.443, 7.23, 25.611], [6.142, 3.348, 16.925], [4.924, 6.968, 16.633], [5.003, 3.965, 19.47], [9.173, 6.285, 17.12], [7.483, 0.627, 21.883], [8.362, 8.818, 17.535], [1.304, 9.846, 14.746], [3.021, 2.569, 18.143], [2.219, 0.495, 15.926], [7.759, 6.048, 21.892], [5.2, 4.255, 15.715], [0.259, 0.281, 13.453], [9.667, 10.268, 19.75], [1.899, 1.158, 12.992], [2.277, 4.244, 20.318], [9.907, 9.491, 18.148], [5.008, 5.768, 17.617], [6.666, 10.225, 17.489], [6.136, 7.848, 17.008], [5.019, 0.26, 17.435], [7.43, 1.299, 13.414], [3.753, 0.693, 15.256], [0.697, 8.243, 18.182], [10.096, 4.854, 17.8], [6.929, 10.187, 15.593], [7.315, 7.163, 20.907], [1.356, 4.982, 17.524], [5.425, 3.554, 14.21], [10.487, 9.884, 12.085], [10.352, 0.188, 17.052], [5.182, 6.266, 15.276]]}, "structure_after_r2SCAN": {"cell_angstrom": [10.5, 10.5, 31.0], "elements": "O O Si O Si O O O O O Si Si O O O O O O O Si O O Si O O O O O Si O O O O Si O Si O Si O O Si O O O Si O O O Si O Si Si Si Si Si O O O O O O O O O Si Si Si Si O Si O Si O O O Hf O O O O O O O Hf Hf O O O O O Hf Hf O O O O O O Hf Hf O O Hf O Hf O O Hf Hf O Hf Hf O O Hf O Hf O O Hf O O O O O O Hf O Hf O O Hf O O O Hf O Hf Hf O O Hf Hf O O P O O O O O O Mo O Mo Mo O O O Mo O Mo O O O O O Mo O P O O O O O", "tags": "1110110010000111110001001100101010111010100110110100000000110000011111112122121211122221112122111121111112211221122212222121222211221112112221121111111111111111111111111111111", "positions_angstrom": [[1.946, 3.683, 12.154], [10.225, 4.703, 9.664], [2.31, 0.44, 9.569], [2.556, 7.418, 8.84], [2.418, 2.203, 11.826], [2.568, 10.417, 17.692], [2.048, 0.667, 8.013], [3.734, 3.728, 6.079], [1.612, 9.545, 9.972], [0.396, 8.59, 7.795], [4.088, 7.032, 8.49], [5.14, 9.681, 6.961], [4.251, 5.845, 7.402], [1.457, 2.132, 15.756], [5.126, 10.462, 12.114], [8.021, 3.846, 12.588], [0.066, 7.386, 9.94], [0.777, 5.869, 11.807], [7.866, 5.01, 7.69], [4.957, 4.532, 6.764], [5.914, 10.472, 8.162], [8.235, 0.015, 9.37], [1.022, 4.642, 8.653], [4.654, 8.32, 7.7], [6.268, 1.547, 10.37], [6.486, 8.96, 10.404], [7.579, 8.41, 7.991], [7.849, 2.363, 8.43], [8.528, 2.309, 12.57], [9.134, 9.117, 5.919], [9.975, 2.014, 13.253], [1.551, 3.405, 7.741], [7.171, 4.221, 10.067], [1.189, 8.236, 9.143], [7.166, 9.222, 13.07], [10.13, 6.022, 10.669], [5.015, 7.869, 12.218], [7.139, 3.821, 8.51], [3.463, 5.815, 11.896], [9.204, 5.132, 5.547], [2.128, 5.082, 11.395], [6.347, 9.361, 5.885], [3.873, 10.435, 6.287], [2.218, 4.904, 9.754], [5.99, 9.116, 11.952], [7.524, 7.031, 5.804], [6.118, 5.576, 11.965], [1.731, 1.673, 10.439], [2.306, 0.413, 6.429], [3.901, 0.366, 9.856], [7.704, 5.474, 6.142], [7.001, 9.549, 8.985], [0.225, 5.644, 5.935], [2.143, 3.384, 6.199], [7.676, 8.526, 6.366], [5.615, 3.677, 7.981], [6.231, 4.824, 5.735], [2.024, 1.841, 5.696], [4.889, 6.641, 9.835], [8.751, 1.942, 11.008], [0.423, 7.21, 5.479], [0.58, 5.734, 7.529], [1.295, 9.807, 5.764], [1.266, 4.502, 5.37], [0.193, 8.676, 6.204], [4.868, 6.459, 11.454], [7.496, 4.916, 11.476], [7.796, 1.497, 9.802], [8.64, 6.056, 11.275], [7.678, 10.385, 14.088], [4.028, 2.269, 11.622], [4.863, 1.06, 10.968], [9.329, 7.072, 23.756], [5.666, 1.469, 19.859], [7.58, 9.824, 25.529], [5.832, 8.536, 25.15], [6.62, 9.588, 19.12], [2.334, 4.552, 23.566], [4.141, 3.063, 21.993], [4.083, 2.142, 25.588], [9.729, 3.496, 17.1], [7.6, 1.304, 17.867], [8.865, 2.628, 19.93], [9.336, 3.293, 25.154], [0.581, 0.708, 24.055], [5.837, 4.544, 23.569], [0.585, 2.142, 25.583], [10.611, 2.963, 21.73], [3.585, 4.235, 16.166], [1.915, 8.297, 20.665], [9.33, 8.536, 25.148], [9.311, 4.456, 21.275], [4.077, 9.826, 25.524], [7.581, 7.384, 25.576], [8.583, 7.505, 19.816], [4.041, 6.012, 21.91], [10.203, 5.046, 19.592], [6.985, 8.52, 21.56], [7.581, 5.953, 24.05], [7.014, 3.134, 19.026], [4.215, 0.23, 22.014], [3.059, 6.554, 19.168], [5.997, 10.301, 21.079], [0.683, 0.461, 21.986], [2.242, 6.31, 21.059], [4.078, 7.386, 25.576], [4.081, 4.581, 25.522], [2.417, 10.059, 21.461], [9.451, 1.235, 21.19], [0.577, 9.827, 25.52], [4.08, 5.955, 24.05], [5.334, 4.456, 21.404], [7.221, 3.876, 21.078], [7.585, 2.14, 25.591], [4.082, 0.708, 24.062], [0.583, 4.583, 25.517], [3.391, 4.619, 18.3], [5.835, 9.794, 23.571], [2.332, 7.074, 23.752], [5.836, 3.29, 25.156], [2.334, 1.822, 23.768], [0.515, 5.772, 21.92], [5.831, 7.068, 23.759], [7.801, 4.881, 18.48], [2.329, 9.798, 23.566], [9.334, 4.547, 23.566], [2.334, 3.294, 25.152], [5.834, 1.819, 23.774], [2.794, 8.442, 18.58], [9.266, 10.233, 14.377], [9.332, 1.823, 23.77], [7.583, 0.705, 24.063], [3.897, 9.638, 19.786], [6.327, 6.679, 19.966], [3.765, 7.864, 16.789], [2.33, 8.538, 25.145], [2.443, 1.377, 20.432], [3.862, 1.134, 18.932], [0.58, 5.957, 24.044], [7.586, 4.58, 25.524], [9.325, 9.798, 23.569], [2.21, 2.979, 21.655], [7.557, 6.804, 18.16], [0.582, 7.387, 25.572], [6.182, 3.426, 16.871], [5.04, 7.065, 16.562], [5.123, 4.073, 19.44], [9.268, 6.402, 17.087], [7.609, 0.737, 21.839], [8.464, 8.934, 17.482], [1.373, 9.943, 14.78], [3.118, 2.69, 18.135], [2.254, 0.658, 15.923], [7.91, 6.186, 21.847], [5.254, 4.336, 15.651], [0.319, 0.321, 13.46], [9.793, 10.369, 19.722], [1.96, 1.189, 12.985], [2.394, 4.381, 20.276], [10.006, 9.586, 18.118], [5.161, 5.883, 17.565], [6.763, 10.336, 17.44], [6.271, 7.933, 16.879], [5.114, 0.372, 17.385], [7.484, 1.337, 13.359], [3.782, 0.894, 15.256], [0.805, 8.345, 18.145], [10.195, 4.97, 17.769], [6.98, 10.292, 15.551], [7.442, 7.277, 20.849], [1.454, 5.123, 17.522], [5.412, 3.579, 14.168], [10.559, 9.905, 12.098], [10.47, 0.292, 17.039], [5.234, 6.339, 15.205]]}, "run_times": ["melt and quench of 2 cells with the learned potential PET-MAD, 64 runs (175 atoms): 2,249 to 5,786 s each on 4 vCPUs (AMD EPYC, Intel Xeon).", "r²SCAN relaxation, 127 runs (175 atoms): 171 to 1,363 s each on 16 vCPUs (AMD EPYC, Intel Xeon).", "HSE06 single point, 3 runs (175 atoms): 626 to 751 s each on 16 vCPUs (AMD EPYC).", "r²SCAN relaxation (175 atoms): 1,046 s on 16 vCPUs (Intel Xeon)."]}